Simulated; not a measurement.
{"material": "amorphous Ge₀.₅Ta₀.₅O₁.₃₇N₀.₅₉ on 4H-SiC", "family": "amorphous insulators on GaN and silicon carbide", "design": {"channel": "4H-SiC", "host": "Ta", "guest": "Ge", "share": 0.5, "nitrogen": 0.3}, "what": "one periodic stack of amorphous Ge₀.₅Ta₀.₅O₁.₃₇N₀.₅₉ and 4H-SiC(0001), with two interfaces", "formula": "Ta17C120Ge17H24N23O54Si120", "method": "Quenched from the melt with the learned potential PET-MAD, and partly relaxed in r²SCAN with the channel's inner planes held. The barriers use this stack's line-up, HSE06 edges for the channel, and dielectric-dependent PBE0 edges for the vibrating glass. The channel is two mirrored halves, whose backs are capped with hydrogen and face each other across a gap.", "check_against_measurements": {"summary": "Barriers for holes were compared with 18 photoemission values from three groups, mostly of simple oxides on GaN. A change of insulator within one group's values was 0.63 eV off, against 1.03 eV for predicting no change, but among the metal oxides alone it was hardly better than predicting no change. Barriers for electrons failed the same check (1.6 eV off, no better than no change), and oxynitrides, the interface's own dipole and the other properties are unchecked.", "properties": {"barrier for holes": {"bar": "missed, with an error in a change of 0.63 eV, where 0.5 was allowed and predicting no change gives 1.03", "least_change_taken_as_resolved": "0.65 eV"}}, "failed": {"barrier for electrons": "an error in a change of 1.63 eV, against a bar of 0.50 and 1.60 for predicting no change"}}, "known_limit": "Against 12 measured cases on GaN and SiC, ten of this method's conduction edges were within about 0.8 eV, as often high as low. MgO's was about 3 eV too low, and that of an oxide of Al and Ti 1.5 eV too high. So a change in the barrier for electrons between insulators was no better than predicting none.", "caveats": ["By our own rule, a cell is partly crystallised if its cations' strongest Bragg peak is over half a perfect crystal's. Glassy ones have 0.15 to 0.4 of it, and some lie between.", "The hybrid's gaps of these glasses can miss those of real films by about 2 eV either way. Silica's is 9.9 eV against a measured 8.9 (Afanas'ev and Stesmans, 2000), and MgO's barriers on GaN are 2.3 eV for holes and 0.1 for electrons, against a measured 1.2 and 2.8 (Supardan and colleagues, 2019)."], "quench_ps": 14.1, "partly_crystallised": false, "strongest_bragg_peak_of_the_cations": 0.288, "barriers_ev": {"electrons": -0.394, "holes": 1.815}, "r2scan_gap_at_one_k_point_ev": 0.78, "largest_force_left_ev_angstrom": 0.234, "structure_from_learned_potential": {"lattice_angstrom": [[9.228, 5.328, 0.0], [-9.228, 5.328, 0.0], [0.0, 0.0, 45.027]], "sites_fractional": [["Si", 0.0081, 0.5028, 0.6086], ["Si", 0.1669, 0.8328, 0.6086], ["Si", 0.0069, 0.0066, 0.6091], ["Si", 0.1706, 0.3331, 0.6087], ["Si", 0.337, 0.6677, 0.608], ["Si", 0.3416, 0.1694, 0.6089], ["Si", 0.5064, 0.5033, 0.6077], ["Si", 0.6696, 0.837, 0.608], ["Si", 0.5057, 0.0034, 0.6081], ["Si", 0.6724, 0.3349, 0.6079], ["Si", 0.8371, 0.6658, 0.6089], ["Si", 0.8393, 0.1696, 0.6074], ["C", 0.1716, 0.6693, 0.594], ["C", 0.3359, 0.0002, 0.5952], ["C", 0.1738, 0.1694, 0.5948], ["C", 0.3369, 0.5, 0.5948], ["C", 0.502, 0.8349, 0.5942], ["C", 0.5055, 0.3366, 0.5944], ["C", 0.6723, 0.6699, 0.5948], ["C", 0.8381, 0.0022, 0.5945], ["C", 0.6722, 0.1691, 0.5938], ["C", 0.8392, 0.5016, 0.5948], ["C", 0.0008, 0.8356, 0.5954], ["C", 0.0053, 0.3352, 0.5946], ["Si", 0.1676, 0.6673, 0.5526], ["Si", 0.3335, 0.9997, 0.553], ["Si", 0.168, 0.1671, 0.5529], ["Si", 0.3336, 0.4996, 0.5527], ["Si", 0.4999, 0.8336, 0.5526], ["Si", 0.5006, 0.3339, 0.5526], ["Si", 0.668, 0.6673, 0.5527], ["Si", 0.8341, 0.0002, 0.5527], ["Si", 0.6677, 0.1671, 0.5524], ["Si", 0.8344, 0.5003, 0.5528], ["Si", 0.9996, 0.8337, 0.5531], ["Si", 0.0007, 0.3337, 0.5527], ["C", 0.1667, 0.5, 0.5388], ["C", 0.3333, 0.8333, 0.5388], ["C", 0.1667, 1.0, 0.5388], ["C", 0.3333, 0.3333, 0.5388], ["C", 0.5, 0.6667, 0.5388], ["C", 0.5, 0.1667, 0.5388], ["C", 0.6667, 0.5, 0.5388], ["C", 0.8333, 0.8333, 0.5388], ["C", 0.6667, 1.0, 0.5388], ["C", 0.8333, 0.3333, 0.5388], ["C", 0.0, 0.6667, 0.5388], ["C", 0.0, 0.1667, 0.5388], ["Si", 0.1667, 0.5, 0.4968], ["Si", 0.3333, 0.8333, 0.4968], ["Si", 0.1667, 1.0, 0.4968], ["Si", 0.3333, 0.3333, 0.4968], ["Si", 0.5, 0.6667, 0.4968], ["Si", 0.5, 0.1667, 0.4968], ["Si", 0.6667, 0.5, 0.4968], ["Si", 0.8333, 0.8333, 0.4968], ["Si", 0.6667, 1.0, 0.4968], ["Si", 0.8333, 0.3333, 0.4968], ["Si", 0.0, 0.6667, 0.4968], ["Si", 0.0, 0.1667, 0.4968], ["C", 0.1667, 0.6667, 0.4828], ["C", 0.3333, 0.0, 0.4828], ["C", 0.1667, 0.1667, 0.4828], ["C", 0.3333, 0.5, 0.4828], ["C", 0.5, 0.8333, 0.4828], ["C", 0.5, 0.3333, 0.4828], ["C", 0.6667, 0.6667, 0.4828], ["C", 0.8333, 0.0, 0.4828], ["C", 0.6667, 0.1667, 0.4828], ["C", 0.8333, 0.5, 0.4828], ["C", 0.0, 0.8333, 0.4828], ["C", 0.0, 0.3333, 0.4828], ["Si", 0.1667, 0.6667, 0.4409], ["Si", 0.3333, 0.0, 0.4409], ["Si", 0.1667, 0.1667, 0.4409], ["Si", 0.3333, 0.5, 0.4409], ["Si", 0.5, 0.8333, 0.4409], ["Si", 0.5, 0.3333, 0.4409], ["Si", 0.6667, 0.6667, 0.4409], ["Si", 0.8333, 0.0, 0.4409], ["Si", 0.6667, 0.1667, 0.4409], ["Si", 0.8333, 0.5, 0.4409], ["Si", 0.0, 0.8333, 0.4409], ["Si", 0.0, 0.3333, 0.4409], ["C", 1.0, 0.5, 0.427], ["C", 0.1667, 0.8333, 0.427], ["C", 0.0, 0.0, 0.427], ["C", 0.1667, 0.3333, 0.427], ["C", 0.3333, 0.6667, 0.427], ["C", 0.3333, 0.1667, 0.427], ["C", 0.5, 0.5, 0.427], ["C", 0.6667, 0.8333, 0.427], ["C", 0.5, 1.0, 0.427], ["C", 0.6667, 0.3333, 0.427], ["C", 0.8333, 0.6667, 0.427], ["C", 0.8333, 0.1667, 0.427], ["Si", 1.0, 0.5, 0.3849], ["Si", 0.1667, 0.8333, 0.3849], ["Si", 0.0, 0.0, 0.3849], ["Si", 0.1667, 0.3333, 0.3849], ["Si", 0.3333, 0.6667, 0.3849], ["Si", 0.3333, 0.1667, 0.3849], ["Si", 0.5, 0.5, 0.3849], ["Si", 0.6667, 0.8333, 0.3849], ["Si", 0.5, 1.0, 0.3849], ["Si", 0.6667, 0.3333, 0.3849], ["Si", 0.8333, 0.6667, 0.3849], ["Si", 0.8333, 0.1667, 0.3849], ["C", 0.1667, 0.6667, 0.3709], ["C", 0.3333, 0.0, 0.3709], ["C", 0.1667, 0.1667, 0.3709], ["C", 0.3333, 0.5, 0.3709], ["C", 0.5, 0.8333, 0.3709], ["C", 0.5, 0.3333, 0.3709], ["C", 0.6667, 0.6667, 0.3709], ["C", 0.8333, 0.0, 0.3709], ["C", 0.6667, 0.1667, 0.3709], ["C", 0.8333, 0.5, 0.3709], ["C", 0.0, 0.8333, 0.3709], ["C", 0.0, 0.3333, 0.3709], ["H", 0.1667, 0.6667, 0.3472], ["H", 0.3333, 0.0, 0.3472], ["H", 0.1667, 0.1667, 0.3472], ["H", 0.3333, 0.5, 0.3472], ["H", 0.5, 0.8333, 0.3472], ["H", 0.5, 0.3333, 0.3472], ["H", 0.6667, 0.6667, 0.3472], ["H", 0.8333, 0.0, 0.3472], ["H", 0.6667, 0.1667, 0.3472], ["H", 0.8333, 0.5, 0.3472], ["H", 0.0, 0.8333, 0.3472], ["H", 0.0, 0.3333, 0.3472], ["Si", 0.991, 0.4997, 0.0014], ["Si", 0.1565, 0.8302, 0.9996], ["Si", 0.9975, 0.0008, 0.9979], ["Si", 0.1643, 0.3358, 0.0006], ["Si", 0.3236, 0.6689, 0.9999], ["Si", 0.3302, 0.1689, 0.9991], ["Si", 0.4932, 0.5078, 0.9983], ["Si", 0.6692, 0.8378, 0.0002], ["Si", 0.4924, 0.9995, 0.9956], ["Si", 0.6606, 0.3333, 0.0001], ["Si", 0.8244, 0.6626, 0.0001], ["Si", 0.8311, 0.1666, 0.9994], ["C", 0.1592, 0.6662, 0.015], ["C", 0.3282, 0.9994, 0.0125], ["C", 0.165, 0.1688, 0.0136], ["C", 0.3278, 0.5033, 0.0142], ["C", 0.4966, 0.8355, 0.0119], ["C", 0.496, 0.3382, 0.0129], ["C", 0.6619, 0.6681, 0.014], ["C", 0.8322, 0.0025, 0.0144], ["C", 0.6605, 0.1648, 0.012], ["C", 0.8254, 0.4976, 0.0149], ["C", 0.9921, 0.8319, 0.0134], ["C", 0.9963, 0.3342, 0.014], ["Si", 0.1656, 0.6665, 0.0562], ["Si", 0.3328, 0.9999, 0.0549], ["Si", 0.1665, 0.1668, 0.0555], ["Si", 0.3326, 0.5006, 0.0558], ["Si", 0.4994, 0.8344, 0.0549], ["Si", 0.4993, 0.3346, 0.0553], ["Si", 0.6658, 0.6668, 0.0557], ["Si", 0.8335, 0.0004, 0.0557], ["Si", 0.665, 0.1655, 0.055], ["Si", 0.8319, 0.4996, 0.0563], ["Si", 0.9985, 0.8333, 0.0553], ["Si", 0.9995, 0.3333, 0.0559], ["C", 0.1667, 0.5, 0.0698], ["C", 0.3333, 0.8333, 0.0698], ["C", 0.1667, 1.0, 0.0698], ["C", 0.3333, 0.3333, 0.0698], ["C", 0.5, 0.6667, 0.0698], ["C", 0.5, 0.1667, 0.0698], ["C", 0.6667, 0.5, 0.0698], ["C", 0.8333, 0.8333, 0.0698], ["C", 0.6667, 1.0, 0.0698], ["C", 0.8333, 0.3333, 0.0698], ["C", 0.0, 0.6667, 0.0698], ["C", 0.0, 0.1667, 0.0698], ["Si", 0.1667, 0.5, 0.1118], ["Si", 0.3333, 0.8333, 0.1118], ["Si", 0.1667, 1.0, 0.1118], ["Si", 0.3333, 0.3333, 0.1118], ["Si", 0.5, 0.6667, 0.1118], ["Si", 0.5, 0.1667, 0.1118], ["Si", 0.6667, 0.5, 0.1118], ["Si", 0.8333, 0.8333, 0.1118], ["Si", 0.6667, 1.0, 0.1118], ["Si", 0.8333, 0.3333, 0.1118], ["Si", 0.0, 0.6667, 0.1118], ["Si", 0.0, 0.1667, 0.1118], ["C", 0.1667, 0.6667, 0.1258], ["C", 0.3333, 0.0, 0.1258], ["C", 0.1667, 0.1667, 0.1258], ["C", 0.3333, 0.5, 0.1258], ["C", 0.5, 0.8333, 0.1258], ["C", 0.5, 0.3333, 0.1258], ["C", 0.6667, 0.6667, 0.1258], ["C", 0.8333, 0.0, 0.1258], ["C", 0.6667, 0.1667, 0.1258], ["C", 0.8333, 0.5, 0.1258], ["C", 0.0, 0.8333, 0.1258], ["C", 0.0, 0.3333, 0.1258], ["Si", 0.1667, 0.6667, 0.1678], ["Si", 0.3333, 0.0, 0.1678], ["Si", 0.1667, 0.1667, 0.1678], ["Si", 0.3333, 0.5, 0.1678], ["Si", 0.5, 0.8333, 0.1678], ["Si", 0.5, 0.3333, 0.1678], ["Si", 0.6667, 0.6667, 0.1678], ["Si", 0.8333, 0.0, 0.1678], ["Si", 0.6667, 0.1667, 0.1678], ["Si", 0.8333, 0.5, 0.1678], ["Si", 0.0, 0.8333, 0.1678], ["Si", 0.0, 0.3333, 0.1678], ["C", 1.0, 0.5, 0.1816], ["C", 0.1667, 0.8333, 0.1816], ["C", 0.0, 0.0, 0.1816], ["C", 0.1667, 0.3333, 0.1816], ["C", 0.3333, 0.6667, 0.1816], ["C", 0.3333, 0.1667, 0.1816], ["C", 0.5, 0.5, 0.1816], ["C", 0.6667, 0.8333, 0.1816], ["C", 0.5, 1.0, 0.1816], ["C", 0.6667, 0.3333, 0.1816], ["C", 0.8333, 0.6667, 0.1816], ["C", 0.8333, 0.1667, 0.1816], ["Si", 1.0, 0.5, 0.2237], ["Si", 0.1667, 0.8333, 0.2237], ["Si", 0.0, 0.0, 0.2237], ["Si", 0.1667, 0.3333, 0.2237], ["Si", 0.3333, 0.6667, 0.2237], ["Si", 0.3333, 0.1667, 0.2237], ["Si", 0.5, 0.5, 0.2237], ["Si", 0.6667, 0.8333, 0.2237], ["Si", 0.5, 1.0, 0.2237], ["Si", 0.6667, 0.3333, 0.2237], ["Si", 0.8333, 0.6667, 0.2237], ["Si", 0.8333, 0.1667, 0.2237], ["C", 0.1667, 0.6667, 0.2377], ["C", 0.3333, 0.0, 0.2377], ["C", 0.1667, 0.1667, 0.2377], ["C", 0.3333, 0.5, 0.2377], ["C", 0.5, 0.8333, 0.2377], ["C", 0.5, 0.3333, 0.2377], ["C", 0.6667, 0.6667, 0.2377], ["C", 0.8333, 0.0, 0.2377], ["C", 0.6667, 0.1667, 0.2377], ["C", 0.8333, 0.5, 0.2377], ["C", 0.0, 0.8333, 0.2377], ["C", 0.0, 0.3333, 0.2377], ["H", 0.1667, 0.6667, 0.2614], ["H", 0.3333, 0.0, 0.2614], ["H", 0.1667, 0.1667, 0.2614], ["H", 0.3333, 0.5, 0.2614], ["H", 0.5, 0.8333, 0.2614], ["H", 0.5, 0.3333, 0.2614], ["H", 0.6667, 0.6667, 0.2614], ["H", 0.8333, 0.0, 0.2614], ["H", 0.6667, 0.1667, 0.2614], ["H", 0.8333, 0.5, 0.2614], ["H", 0.0, 0.8333, 0.2614], ["H", 0.0, 0.3333, 0.2614], ["Ge", 0.3568, 0.3518, 0.8376], ["O", 0.0229, 0.03, 0.6451], ["O", 0.9241, 0.7161, 0.8647], ["O", 0.0323, 0.8382, 0.6968], ["O", 0.1668, 0.4858, 0.7385], ["Ge", 0.7276, 0.536, 0.682], ["Ta", 0.7673, 0.4884, 0.9334], ["N", 0.8087, 0.4068, 0.8065], ["O", 0.2458, 0.7937, 0.9135], ["O", 0.6146, 0.4245, 0.7626], ["O", 0.2013, 0.9896, 0.7458], ["O", 0.3449, 0.4201, 0.9032], ["Ta", 0.2903, 0.5011, 0.9349], ["O", 0.6816, 0.6346, 0.9123], ["O", 0.9838, 0.8645, 0.8104], ["O", 0.6355, 0.6664, 0.7971], ["Ta", 0.0316, 0.5019, 0.7604], ["O", 0.4748, 0.0311, 0.843], ["O", 0.8224, 0.3569, 0.9145], ["O", 0.8433, 0.3506, 0.7471], ["N", 0.8875, 0.2397, 0.8527], ["O", 0.883, 0.0746, 0.8032], ["O", 0.6675, 0.3301, 0.6439], ["O", 0.1688, 0.3464, 0.9636], ["N", 0.0797, 0.4447, 0.7984], ["Ge", 0.0246, 0.6708, 0.6673], ["O", 0.5102, 0.6888, 0.7506], ["O", 0.658, 0.332, 0.9628], ["O", 0.8456, 0.1712, 0.9634], ["O", 0.8461, 0.1625, 0.6445], ["O", 0.6473, 0.1404, 0.6959], ["Ge", 0.0269, 0.8893, 0.8488], ["Ta", 0.9699, 0.3485, 0.8946], ["Ta", 0.6866, 0.0254, 0.6688], ["O", 0.3534, 0.0214, 0.6936], ["Ge", 0.1556, 0.3251, 0.7959], ["O", 0.1755, 0.1792, 0.7005], ["Ta", 0.4951, 0.5081, 0.7661], ["N", 0.1938, 0.8989, 0.8611], ["O", 0.3598, 0.3973, 0.7375], ["Ge", 0.5983, 0.6962, 0.9405], ["N", 0.5372, 0.0316, 0.6457], ["Ge", 0.8832, 0.8602, 0.7086], ["N", 0.058, 0.6936, 0.7556], ["N", 0.9084, 0.8864, 0.7496], ["Ge", 0.9475, 0.4031, 0.8299], ["N", 0.5006, 0.5269, 0.8541], ["O", 0.7314, 0.0144, 0.7516], ["Ge", 0.5266, 0.4825, 0.8936], ["Ge", 0.055, 0.1678, 0.6721], ["Ge", 0.1208, 0.654, 0.9443], ["N", 0.4828, 0.0048, 0.9563], ["Ge", 0.3598, 0.0646, 0.8728], ["O", 0.3645, 0.5554, 0.692], ["Ta", 0.0654, 0.8576, 0.7732], ["O", 0.1483, 0.8232, 0.6444], ["N", 0.1343, 0.5169, 0.9156], ["O", 0.9727, 0.5071, 0.9651], ["N", 0.0388, 0.5299, 0.8595], ["Ge", 0.1723, 0.3073, 0.7266], ["O", 0.3689, 0.1766, 0.6447], ["Ta", 0.5412, 0.6723, 0.6715], ["O", 0.7079, 0.8856, 0.8451], ["Ta", 0.0822, 0.698, 0.8821], ["O", 0.4838, 0.0522, 0.899], ["Ta", 0.2222, 0.8697, 0.7161], ["O", 0.3931, 0.2153, 0.8464], ["O", 0.1368, 0.8085, 0.964], ["N", 0.5861, 0.367, 0.9096], ["O", 0.5752, 0.3709, 0.6919], ["N", 0.6534, 0.8424, 0.6457], ["Ta", 0.5686, 0.7111, 0.8301], ["O", 0.4504, 0.7793, 0.811], ["N", 0.0366, 0.5189, 0.6461], ["O", 0.3517, 0.1793, 0.963], ["O", 0.986, 0.0193, 0.8608], ["N", 0.007, 0.0073, 0.9609], ["O", 0.8773, 0.0161, 0.6921], ["O", 0.8861, 0.5463, 0.6933], ["O", 0.1643, 0.33, 0.6456], ["N", 0.4723, 0.7192, 0.9164], ["Ta", 0.4289, 0.95, 0.8075], ["O", 0.2471, 0.9076, 0.7973], ["Ge", 0.4148, 0.8382, 0.9343], ["O", 0.563, 0.1071, 0.7829], ["N", 0.4756, 0.5326, 0.9609], ["Ta", 0.5497, 0.8674, 0.7385], ["O", 0.6889, 0.8472, 0.9636], ["O", 0.3103, 0.135, 0.905], ["N", 0.7094, 0.6906, 0.6959], ["O", 0.0618, 0.3283, 0.6948], ["N", 0.3608, 0.4157, 0.7976], ["Ge", 0.9034, 0.0422, 0.7659], ["Ta", 0.4646, 0.1699, 0.931], ["O", 0.5251, 0.5271, 0.6444], ["Ta", 0.515, 0.1854, 0.6721], ["N", 0.0775, 0.2123, 0.7612], ["Ge", 0.8749, 0.071, 0.8427], ["O", 0.8431, 0.6506, 0.6462], ["O", 0.1627, 0.2702, 0.8332], ["N", 0.2969, 0.6726, 0.9617], ["O", 0.3431, 0.6536, 0.6445], ["N", 0.9921, 0.1991, 0.9087], ["O", 0.3807, 0.8734, 0.7427], ["Ge", 0.9722, 0.1326, 0.9448], ["O", 0.5658, 0.8509, 0.6978], ["Ta", 0.696, 0.3104, 0.7753], ["Ta", 0.1828, 0.5279, 0.6749], ["O", 0.7946, 0.6295, 0.9642], ["O", 0.9634, 0.6419, 0.918], ["N", 0.1766, 0.6875, 0.6938]]}, "structure_after_r2scan": {"lattice_angstrom": [[9.228, 5.328, 0.0], [-9.228, 5.328, 0.0], [0.0, 0.0, 45.027]], "sites_fractional": [["Si", 0.0083, 0.5004, 0.6087], ["Si", 0.1673, 0.8307, 0.6091], ["Si", 0.0069, 0.0038, 0.6091], ["Si", 0.1707, 0.3307, 0.6088], ["Si", 0.3372, 0.6657, 0.6083], ["Si", 0.3416, 0.1671, 0.609], ["Si", 0.5062, 0.501, 0.6075], ["Si", 0.6695, 0.8349, 0.6082], ["Si", 0.5064, 0.0024, 0.6082], ["Si", 0.6735, 0.3351, 0.6083], ["Si", 0.8374, 0.6641, 0.6087], ["Si", 0.8395, 0.1673, 0.6078], ["C", 0.1721, 0.6678, 0.5944], ["C", 0.3359, 0.9983, 0.5955], ["C", 0.174, 0.1674, 0.595], ["C", 0.3369, 0.4984, 0.595], ["C", 0.5022, 0.8334, 0.5945], ["C", 0.5056, 0.3347, 0.5946], ["C", 0.6722, 0.6682, 0.5949], ["C", 0.8382, 0.0003, 0.5947], ["C", 0.6731, 0.1689, 0.5943], ["C", 0.8397, 0.5001, 0.5948], ["C", 0.0019, 0.834, 0.5955], ["C", 0.0052, 0.3328, 0.5948], ["Si", 0.1678, 0.6671, 0.5527], ["Si", 0.3334, 0.9992, 0.5531], ["Si", 0.1682, 0.1669, 0.5529], ["Si", 0.3335, 0.4992, 0.5527], ["Si", 0.4998, 0.8334, 0.5526], ["Si", 0.5007, 0.3335, 0.5527], ["Si", 0.668, 0.6672, 0.5527], ["Si", 0.834, 0.9997, 0.5527], ["Si", 0.668, 0.1673, 0.5525], ["Si", 0.8345, 0.4998, 0.5528], ["Si", 0.9999, 0.8334, 0.5531], ["Si", 0.0006, 0.3332, 0.5527], ["C", 0.1667, 0.5, 0.5388], ["C", 0.3333, 0.8333, 0.5388], ["C", 0.1667, 1.0, 0.5388], ["C", 0.3333, 0.3333, 0.5388], ["C", 0.5, 0.6667, 0.5388], ["C", 0.5, 0.1667, 0.5388], ["C", 0.6667, 0.5, 0.5388], ["C", 0.8333, 0.8333, 0.5388], ["C", 0.6667, 1.0, 0.5388], ["C", 0.8333, 0.3333, 0.5388], ["C", 0.0, 0.6667, 0.5388], ["C", 0.0, 0.1667, 0.5388], ["Si", 0.1667, 0.5, 0.4968], ["Si", 0.3333, 0.8333, 0.4968], ["Si", 0.1667, 1.0, 0.4968], ["Si", 0.3333, 0.3333, 0.4968], ["Si", 0.5, 0.6667, 0.4968], ["Si", 0.5, 0.1667, 0.4968], ["Si", 0.6667, 0.5, 0.4968], ["Si", 0.8333, 0.8333, 0.4968], ["Si", 0.6667, 1.0, 0.4968], ["Si", 0.8333, 0.3333, 0.4968], ["Si", 0.0, 0.6667, 0.4968], ["Si", 0.0, 0.1667, 0.4968], ["C", 0.1667, 0.6667, 0.4828], ["C", 0.3333, 0.0, 0.4828], ["C", 0.1667, 0.1667, 0.4828], ["C", 0.3333, 0.5, 0.4828], ["C", 0.5, 0.8333, 0.4828], ["C", 0.5, 0.3333, 0.4828], ["C", 0.6667, 0.6667, 0.4828], ["C", 0.8333, 0.0, 0.4828], ["C", 0.6667, 0.1667, 0.4828], ["C", 0.8333, 0.5, 0.4828], ["C", 0.0, 0.8333, 0.4828], ["C", 0.0, 0.3333, 0.4828], ["Si", 0.1667, 0.6667, 0.4409], ["Si", 0.3333, 0.0, 0.4409], ["Si", 0.1667, 0.1667, 0.4409], ["Si", 0.3333, 0.5, 0.4409], ["Si", 0.5, 0.8333, 0.4409], ["Si", 0.5, 0.3333, 0.4409], ["Si", 0.6667, 0.6667, 0.4409], ["Si", 0.8333, 0.0, 0.4409], ["Si", 0.6667, 0.1667, 0.4409], ["Si", 0.8333, 0.5, 0.4409], ["Si", 0.0, 0.8333, 0.4409], ["Si", 0.0, 0.3333, 0.4409], ["C", 1.0, 0.5, 0.427], ["C", 0.1667, 0.8333, 0.427], ["C", 0.0, 0.0, 0.427], ["C", 0.1667, 0.3333, 0.427], ["C", 0.3333, 0.6667, 0.427], ["C", 0.3333, 0.1667, 0.427], ["C", 0.5, 0.5, 0.427], ["C", 0.6667, 0.8333, 0.427], ["C", 0.5, 1.0, 0.427], ["C", 0.6667, 0.3333, 0.427], ["C", 0.8333, 0.6667, 0.427], ["C", 0.8333, 0.1667, 0.427], ["Si", 1.0, 0.5, 0.3849], ["Si", 0.1667, 0.8333, 0.3849], ["Si", 0.0, 0.0, 0.3849], ["Si", 0.1667, 0.3333, 0.3849], ["Si", 0.3333, 0.6667, 0.3849], ["Si", 0.3333, 0.1667, 0.3849], ["Si", 0.5, 0.5, 0.3849], ["Si", 0.6667, 0.8333, 0.3849], ["Si", 0.5, 1.0, 0.3849], ["Si", 0.6667, 0.3333, 0.3849], ["Si", 0.8333, 0.6667, 0.3849], ["Si", 0.8333, 0.1667, 0.3849], ["C", 0.1667, 0.6667, 0.3709], ["C", 0.3333, 0.0, 0.3709], ["C", 0.1667, 0.1667, 0.3709], ["C", 0.3333, 0.5, 0.3709], ["C", 0.5, 0.8333, 0.3709], ["C", 0.5, 0.3333, 0.3709], ["C", 0.6667, 0.6667, 0.3709], ["C", 0.8333, 0.0, 0.3709], ["C", 0.6667, 0.1667, 0.3709], ["C", 0.8333, 0.5, 0.3709], ["C", 0.0, 0.8333, 0.3709], ["C", 0.0, 0.3333, 0.3709], ["H", 0.1667, 0.6667, 0.3472], ["H", 0.3333, 0.0, 0.3472], ["H", 0.1667, 0.1667, 0.3472], ["H", 0.3333, 0.5, 0.3472], ["H", 0.5, 0.8333, 0.3472], ["H", 0.5, 0.3333, 0.3472], ["H", 0.6667, 0.6667, 0.3472], ["H", 0.8333, 0.0, 0.3472], ["H", 0.6667, 0.1667, 0.3472], ["H", 0.8333, 0.5, 0.3472], ["H", 0.0, 0.8333, 0.3472], ["H", 0.0, 0.3333, 0.3472], ["Si", 0.9912, 0.4987, 0.0018], ["Si", 0.1569, 0.8297, 0.0007], ["Si", 0.9972, 0.9978, 0.9988], ["Si", 0.1641, 0.3342, 0.0018], ["Si", 0.3216, 0.6636, 0.0003], ["Si", 0.3304, 0.1673, 0.0002], ["Si", 0.4918, 0.5064, 0.9983], ["Si", 0.668, 0.8353, 0.0002], ["Si", 0.4929, 0.9964, 0.9965], ["Si", 0.661, 0.3309, 0.0009], ["Si", 0.824, 0.6605, 0.0007], ["Si", 0.8323, 0.1649, 0.9996], ["C", 0.1591, 0.6652, 0.0153], ["C", 0.3289, 0.9984, 0.0129], ["C", 0.1647, 0.1667, 0.014], ["C", 0.3275, 0.5004, 0.0147], ["C", 0.4956, 0.832, 0.0118], ["C", 0.4965, 0.3371, 0.013], ["C", 0.6614, 0.6665, 0.014], ["C", 0.8313, 0.0002, 0.0143], ["C", 0.6615, 0.1627, 0.0122], ["C", 0.8255, 0.4958, 0.0152], ["C", 0.9917, 0.8295, 0.0138], ["C", 0.9962, 0.3334, 0.0142], ["Si", 0.1654, 0.6662, 0.0564], ["Si", 0.3329, 0.9996, 0.0553], ["Si", 0.1665, 0.1665, 0.0558], ["Si", 0.3326, 0.5002, 0.0561], ["Si", 0.4992, 0.8335, 0.0549], ["Si", 0.4995, 0.3348, 0.0554], ["Si", 0.6656, 0.6665, 0.0557], ["Si", 0.8331, 0.9998, 0.0557], ["Si", 0.6654, 0.165, 0.0552], ["Si", 0.8319, 0.4992, 0.0565], ["Si", 0.998, 0.8326, 0.0557], ["Si", 0.9994, 0.3333, 0.056], ["C", 0.1667, 0.5, 0.0698], ["C", 0.3333, 0.8333, 0.0698], ["C", 0.1667, 1.0, 0.0698], ["C", 0.3333, 0.3333, 0.0698], ["C", 0.5, 0.6667, 0.0698], ["C", 0.5, 0.1667, 0.0698], ["C", 0.6667, 0.5, 0.0698], ["C", 0.8333, 0.8333, 0.0698], ["C", 0.6667, 1.0, 0.0698], ["C", 0.8333, 0.3333, 0.0698], ["C", 0.0, 0.6667, 0.0698], ["C", 0.0, 0.1667, 0.0698], ["Si", 0.1667, 0.5, 0.1118], ["Si", 0.3333, 0.8333, 0.1118], ["Si", 0.1667, 1.0, 0.1118], ["Si", 0.3333, 0.3333, 0.1118], ["Si", 0.5, 0.6667, 0.1118], ["Si", 0.5, 0.1667, 0.1118], ["Si", 0.6667, 0.5, 0.1118], ["Si", 0.8333, 0.8333, 0.1118], ["Si", 0.6667, 1.0, 0.1118], ["Si", 0.8333, 0.3333, 0.1118], ["Si", 0.0, 0.6667, 0.1118], ["Si", 0.0, 0.1667, 0.1118], ["C", 0.1667, 0.6667, 0.1258], ["C", 0.3333, 0.0, 0.1258], ["C", 0.1667, 0.1667, 0.1258], ["C", 0.3333, 0.5, 0.1258], ["C", 0.5, 0.8333, 0.1258], ["C", 0.5, 0.3333, 0.1258], ["C", 0.6667, 0.6667, 0.1258], ["C", 0.8333, 0.0, 0.1258], ["C", 0.6667, 0.1667, 0.1258], ["C", 0.8333, 0.5, 0.1258], ["C", 0.0, 0.8333, 0.1258], ["C", 0.0, 0.3333, 0.1258], ["Si", 0.1667, 0.6667, 0.1678], ["Si", 0.3333, 0.0, 0.1678], ["Si", 0.1667, 0.1667, 0.1678], ["Si", 0.3333, 0.5, 0.1678], ["Si", 0.5, 0.8333, 0.1678], ["Si", 0.5, 0.3333, 0.1678], ["Si", 0.6667, 0.6667, 0.1678], ["Si", 0.8333, 0.0, 0.1678], ["Si", 0.6667, 0.1667, 0.1678], ["Si", 0.8333, 0.5, 0.1678], ["Si", 0.0, 0.8333, 0.1678], ["Si", 0.0, 0.3333, 0.1678], ["C", 1.0, 0.5, 0.1816], ["C", 0.1667, 0.8333, 0.1816], ["C", 0.0, 0.0, 0.1816], ["C", 0.1667, 0.3333, 0.1816], ["C", 0.3333, 0.6667, 0.1816], ["C", 0.3333, 0.1667, 0.1816], ["C", 0.5, 0.5, 0.1816], ["C", 0.6667, 0.8333, 0.1816], ["C", 0.5, 1.0, 0.1816], ["C", 0.6667, 0.3333, 0.1816], ["C", 0.8333, 0.6667, 0.1816], ["C", 0.8333, 0.1667, 0.1816], ["Si", 1.0, 0.5, 0.2237], ["Si", 0.1667, 0.8333, 0.2237], ["Si", 0.0, 0.0, 0.2237], ["Si", 0.1667, 0.3333, 0.2237], ["Si", 0.3333, 0.6667, 0.2237], ["Si", 0.3333, 0.1667, 0.2237], ["Si", 0.5, 0.5, 0.2237], ["Si", 0.6667, 0.8333, 0.2237], ["Si", 0.5, 1.0, 0.2237], ["Si", 0.6667, 0.3333, 0.2237], ["Si", 0.8333, 0.6667, 0.2237], ["Si", 0.8333, 0.1667, 0.2237], ["C", 0.1667, 0.6667, 0.2377], ["C", 0.3333, 0.0, 0.2377], ["C", 0.1667, 0.1667, 0.2377], ["C", 0.3333, 0.5, 0.2377], ["C", 0.5, 0.8333, 0.2377], ["C", 0.5, 0.3333, 0.2377], ["C", 0.6667, 0.6667, 0.2377], ["C", 0.8333, 0.0, 0.2377], ["C", 0.6667, 0.1667, 0.2377], ["C", 0.8333, 0.5, 0.2377], ["C", 0.0, 0.8333, 0.2377], ["C", 0.0, 0.3333, 0.2377], ["H", 0.1667, 0.6667, 0.2614], ["H", 0.3333, 0.0, 0.2614], ["H", 0.1667, 0.1667, 0.2614], ["H", 0.3333, 0.5, 0.2614], ["H", 0.5, 0.8333, 0.2614], ["H", 0.5, 0.3333, 0.2614], ["H", 0.6667, 0.6667, 0.2614], ["H", 0.8333, 0.0, 0.2614], ["H", 0.6667, 0.1667, 0.2614], ["H", 0.8333, 0.5, 0.2614], ["H", 0.0, 0.8333, 0.2614], ["H", 0.0, 0.3333, 0.2614], ["Ge", 0.358, 0.3272, 0.838], ["O", 0.0215, 0.0225, 0.6454], ["O", 0.9223, 0.6788, 0.8643], ["O", 0.0331, 0.8292, 0.6975], ["O", 0.1581, 0.4619, 0.7401], ["Ge", 0.7251, 0.5233, 0.6784], ["Ta", 0.7752, 0.4865, 0.9346], ["N", 0.8008, 0.3695, 0.8058], ["O", 0.2453, 0.7938, 0.9149], ["O", 0.6043, 0.3943, 0.7643], ["O", 0.193, 0.9582, 0.7479], ["O", 0.3535, 0.4218, 0.9049], ["Ta", 0.2799, 0.4941, 0.9349], ["O", 0.6799, 0.63, 0.9129], ["O", 0.9771, 0.8395, 0.8121], ["O", 0.6312, 0.6388, 0.797], ["Ta", 0.0143, 0.4628, 0.7623], ["O", 0.4626, 0.9943, 0.8446], ["O", 0.8283, 0.3482, 0.9166], ["O", 0.831, 0.3149, 0.747], ["N", 0.8772, 0.2077, 0.8547], ["O", 0.8918, 0.0564, 0.8041], ["O", 0.6719, 0.337, 0.6449], ["O", 0.1655, 0.339, 0.9643], ["N", 0.0689, 0.4082, 0.7997], ["Ge", 0.0262, 0.6625, 0.6675], ["O", 0.5088, 0.6692, 0.7508], ["O", 0.6594, 0.3263, 0.9634], ["O", 0.8529, 0.1699, 0.9635], ["O", 0.846, 0.1572, 0.6451], ["O", 0.6455, 0.1322, 0.6964], ["Ge", 0.0198, 0.8571, 0.8508], ["Ta", 0.97, 0.3365, 0.8953], ["Ta", 0.6864, 0.0196, 0.6692], ["O", 0.3565, 0.0232, 0.6953], ["Ge", 0.1521, 0.2965, 0.7965], ["O", 0.1734, 0.1663, 0.7003], ["Ta", 0.492, 0.485, 0.7662], ["N", 0.1883, 0.8739, 0.8636], ["O", 0.3543, 0.3786, 0.7378], ["Ge", 0.5926, 0.6946, 0.9401], ["N", 0.539, 0.0307, 0.646], ["Ge", 0.8788, 0.8454, 0.7085], ["N", 0.0284, 0.6498, 0.7606], ["N", 0.9017, 0.8632, 0.75], ["Ge", 0.9384, 0.3698, 0.831], ["N", 0.4975, 0.5044, 0.8543], ["O", 0.7248, 0.9911, 0.7537], ["Ge", 0.5311, 0.4742, 0.8945], ["Ge", 0.0545, 0.1595, 0.6719], ["Ge", 0.1308, 0.6608, 0.9463], ["N", 0.4844, 0.0042, 0.9569], ["Ge", 0.3572, 0.0392, 0.8736], ["O", 0.3629, 0.549, 0.6927], ["Ta", 0.0496, 0.8231, 0.7749], ["O", 0.1496, 0.8178, 0.6452], ["N", 0.1339, 0.5261, 0.913], ["O", 0.9734, 0.5094, 0.9651], ["N", 0.0351, 0.4967, 0.8601], ["Ge", 0.1672, 0.2913, 0.7268], ["O", 0.3691, 0.172, 0.6451], ["Ta", 0.5399, 0.665, 0.6714], ["O", 0.7052, 0.8594, 0.8447], ["Ta", 0.0849, 0.6703, 0.884], ["O", 0.4858, 0.0264, 0.9008], ["Ta", 0.223, 0.8646, 0.7156], ["O", 0.3958, 0.1911, 0.8467], ["O", 0.1412, 0.812, 0.965], ["N", 0.5926, 0.3607, 0.9108], ["O", 0.5742, 0.3628, 0.6923], ["N", 0.652, 0.8376, 0.6462], ["Ta", 0.5647, 0.6852, 0.83], ["O", 0.4415, 0.7489, 0.8116], ["N", 0.0357, 0.5124, 0.6464], ["O", 0.3556, 0.1801, 0.9637], ["O", 0.9763, 0.9861, 0.8631], ["N", 0.0116, 0.0037, 0.9617], ["O", 0.8769, 0.0067, 0.6931], ["O", 0.8832, 0.5403, 0.6927], ["O", 0.1644, 0.3247, 0.6459], ["N", 0.4736, 0.7234, 0.9151], ["Ta", 0.4162, 0.9167, 0.8086], ["O", 0.2344, 0.8744, 0.7986], ["Ge", 0.4341, 0.8646, 0.9273], ["O", 0.5509, 0.0742, 0.7844], ["N", 0.4703, 0.5322, 0.9609], ["Ta", 0.5441, 0.8464, 0.739], ["O", 0.6872, 0.8434, 0.9635], ["O", 0.3212, 0.1223, 0.905], ["N", 0.7062, 0.6777, 0.695], ["O", 0.06, 0.3161, 0.6949], ["N", 0.3574, 0.3938, 0.798], ["Ge", 0.8998, 0.0203, 0.7662], ["Ta", 0.4687, 0.1671, 0.9336], ["O", 0.5241, 0.5203, 0.6445], ["Ta", 0.5133, 0.1791, 0.6724], ["N", 0.0742, 0.1897, 0.7612], ["Ge", 0.8729, 0.0439, 0.8436], ["O", 0.8429, 0.648, 0.6458], ["O", 0.1629, 0.2397, 0.8336], ["N", 0.2869, 0.6527, 0.9625], ["O", 0.3434, 0.6498, 0.645], ["N", 0.0308, 0.2163, 0.9109], ["O", 0.3736, 0.8515, 0.7422], ["Ge", 0.9903, 0.1398, 0.9468], ["O", 0.5669, 0.8427, 0.6982], ["Ta", 0.684, 0.2758, 0.7751], ["Ta", 0.1819, 0.5192, 0.675], ["O", 0.792, 0.6229, 0.9648], ["O", 0.9652, 0.6406, 0.9189], ["N", 0.1736, 0.6758, 0.6948]]}, "definitions": "The barrier for holes is the channel's valence edge less the insulator's, and that for electrons is the insulator's conduction edge less the channel's. By our own rule, the glass's valence edge passes over one filled level for every 20 anions, which in oxides usually puts it 0.2 to 0.7 eV under the highest, and with nitrogen can put it further. Its conduction edge passes over up to as many empty levels that are spread over fewer than ten atoms.", "run_times": ["r²SCAN and HSE06 on the channel's crystal (8 atoms): 8 s on 16 vCPUs (Intel Xeon).", "melt, quench and vibrations of the glass with PET-MAD, 6 runs (107 atoms): 2,219 to 2,381 s each on 4 vCPUs (AMD EPYC).", "r²SCAN relaxation of the glass in the DFT code, 6 runs (107 atoms): 186 to 744 s each on 16 vCPUs (AMD EPYC, Intel Xeon).", "levels of the glass in the DFT code, once with HSE06 and twice with dielectric-dependent PBE0, 6 runs (107 atoms): 331 to 685 s each on 16 vCPUs (AMD EPYC, Intel Xeon).", "melt and quench of the insulator on the channel with PET-MAD, 10 runs (279 atoms): 1,032 to 4,275 s each on 16 vCPUs (AMD EPYC, Intel Xeon).", "r²SCAN relaxation of the stack in the DFT code, 10 runs (375 atoms): 176 to 463 s each on 16 vCPUs (AMD EPYC, Intel Xeon)."]}